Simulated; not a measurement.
{"property": "core-level binding energies and their shifts (XPS)", "molecule": "Ta(NtBu)(NEt2)3", "molecule_name": "(tert-butylimido)tris(diethylamido)tantalum", "structure_from": "One conformer of a single free molecule, which r²SCAN+rVV10 in our DFT code relaxed from the learned potential OrbMol's. Some such vapours are largely dimers, and some of these compounds may never have been made.", "series": ["Core levels of compounds of Ta, as free molecules, changing the ligands"], "definition": "A binding energy is the energy that takes one electron out of that atom's core shell, with the other electrons relaxed and the nuclei held, as in the main line of an X-ray photoelectron spectrum (XPS). It counts from the vacuum level. A shift is this line less the other, so that a positive one is a higher binding energy. Its initial-state part is the change in the depth of the shell's Kohn–Sham level without a hole, and its final-state part is the rest, which is negative where the hole is better screened. Satellites, multiplets and vibrations are left out.", "method": "Plane-wave PAW DFT in VASP 6.6.1, in r²SCAN, HSE06, RPBE and PBEsol, all on that one structure, with a cutoff of 450 eV, real-space projectors, Gaussian smearing of 0.05 eV and a cube 20 Å wide, with the Coulomb kernel cut off. The PAW files are Ta_pv, C, N_GW and H. Each energy is the difference of two self-consistent total energies, with and without the hole (ΔSCF). The hole is spherical and has no spin, and the rest of the core is frozen. The runs have no spin. The electron leaves the molecule. With a hole the bands' fillings are held, with few or no empty bands, so VASP's warnings of too few bands and of their order are expected. The energy is minimised until a step gains under 3 meV, or for at most 40 steps (twice, if those still gain over 30), in PBEsol from the ground state's orbitals, and then in each other functional from the last one's. That aims at the state which grows out of the ground state, though where the hole pulls an empty level down, electrons can drift into it. Charges are Bader's, from critic2, and count the hole's own. They're only a rough guide to a shift, since a hole makes its atom's basin swell, and the border between two atoms of one element moves easily.", "scale": "The calculation gives only differences, so each functional is made to match one measured line of each element, which no shift depends on: Ta 4f7/2 at 21.6 eV from the Fermi level in tantalum (as given by the X-Ray Data Booklet), with HSE06 made to match r²SCAN on TaCl5 gas instead; C 1s at 290.84 eV in CH4 gas (as given by Wang and Chong, 2025); N 1s at 405.52 eV in NH3 gas (as given by Jana and Herbert, 2023). ", "known_errors": "Our lab check was on free molecules. r²SCAN missed 90 measured shifts between two gases or two atoms of one by 0.14 eV on average, or 7% of their mean size (HSE06 by 0.16 eV, RPBE by 0.21 eV and PBEsol by 0.17 eV), and by 0.8 at most, and had the right sign in 86 of the 86 of 0.2 eV or more. That met our own marks. It didn't cover all of this molecule's elements. A transition metal's own line in a compound is less sure: r²SCAN missed 6 measured shifts of Ti, Cr, Fe and Co between gases by 0.45 eV on average, or 18% (HSE06 by 0.30 eV). The scale of Ta is set in a metallic crystal, and carries over to other materials less well. On such scales r²SCAN's binding energies of gases were off from measurements by -0.1 to +0.1 eV for Sn, -1.2 to -0.3 eV for Ti, -1.1 to -0.3 eV for Cr, +0.3 to +0.4 eV for Fe and +0.2 to +0.9 eV for Co (at most 0.3%), and no other element was tested. A distance between such a line and another element's has that error too, and shifts between like compounds should be surer. On the molecules by which we chose the PAW files, r²SCAN's shifts differed on average from those of all-electron PySCF, whose whole core relaxes, by 0.19 eV for Ta (6%; 3 molecules; 0.07 eV in the final-state part alone), 0.05 eV for C (1%; 10 molecules; 0.03 eV in the final-state part alone) and 0.04 eV for N (1%; 8 molecules; 0.02 eV in the final-state part alone). A line also depends on its structure: bonds 0.02 Å shorter moved one molecule's Hf 4f by 0.22 eV.", "lines": [{"line": "Ta 4f7/2", "atom": "Ta1", "which_is": "Ta bonded to 4 N", "atoms_like_it_with_itself": 1, "bond_lengths_ang": {"N": [1.78, 2.0, 2.0, 2.01]}, "binding_energy_eV": {"r²SCAN": 28.84, "HSE06": 28.72, "RPBE": 28.48, "PBEsol": 28.45}, "shifts": [{"from": "free TaCl5's Ta bonded to 5 Cl", "eV": {"r²SCAN": -5.01, "HSE06": -5.12, "RPBE": -4.82, "PBEsol": -4.8}, "initial-state_part_in_r²SCAN_eV": -4.73, "final-state_part_in_r²SCAN_eV": -0.28}], "in_r²SCAN": {"bader_charge_without_and_with_the_hole_e": [2.4, 2.16]}}, {"line": "C 1s", "atom": "C2", "which_is": "C bonded to 3 H and C", "atoms_like_it_with_itself": 3, "bond_lengths_ang": {"H": [1.09, 1.09, 1.09], "C": [1.53]}, "binding_energy_eV": {"r²SCAN": 289.68, "HSE06": 289.71, "RPBE": 289.65, "PBEsol": 289.73}, "shifts": [{"from": "free CH4's C bonded to 4 H", "eV": {"r²SCAN": -1.16, "HSE06": -1.13, "RPBE": -1.19, "PBEsol": -1.11}, "initial-state_part_in_r²SCAN_eV": -0.05, "final-state_part_in_r²SCAN_eV": -1.11}], "in_r²SCAN": {"bader_charge_without_and_with_the_hole_e": [-0.02, -1.09]}}, {"line": "C 1s", "atom": "C3", "which_is": "C bonded to N and 3 C", "atoms_like_it_with_itself": 1, "bond_lengths_ang": {"N": [1.43], "C": [1.53, 1.53, 1.53]}, "binding_energy_eV": {"r²SCAN": 290.81, "HSE06": 290.89, "RPBE": 290.74, "PBEsol": 290.94}, "shifts": [{"from": "free CH4's C bonded to 4 H", "eV": {"r²SCAN": -0.03, "HSE06": 0.05, "RPBE": -0.1, "PBEsol": 0.1}, "initial-state_part_in_r²SCAN_eV": 1.48, "final-state_part_in_r²SCAN_eV": -1.51}], "in_r²SCAN": {"bader_charge_without_and_with_the_hole_e": [0.52, -0.64]}}, {"line": "N 1s", "atom": "N4", "which_is": "N bonded to C and Ta", "atoms_like_it_with_itself": 1, "bond_lengths_ang": {"C": [1.43], "Ta": [1.78]}, "binding_energy_eV": {"r²SCAN": 401.56, "HSE06": 401.61, "RPBE": 401.47, "PBEsol": 401.79}, "shifts": [{"from": "free NH3's N bonded to 3 H", "eV": {"r²SCAN": -3.96, "HSE06": -3.91, "RPBE": -4.05, "PBEsol": -3.73}, "initial-state_part_in_r²SCAN_eV": -0.99, "final-state_part_in_r²SCAN_eV": -2.97}], "in_r²SCAN": {"bader_charge_without_and_with_the_hole_e": [-1.3, -1.15]}}, {"line": "C 1s", "atom": "C5", "which_is": "C bonded to 3 H and C", "atoms_like_it_with_itself": 6, "bond_lengths_ang": {"H": [1.09, 1.09, 1.09], "C": [1.52]}, "binding_energy_eV": {"r²SCAN": 290.0, "HSE06": 290.02, "RPBE": 289.95, "PBEsol": 290.02}, "shifts": [{"from": "free CH4's C bonded to 4 H", "eV": {"r²SCAN": -0.84, "HSE06": -0.82, "RPBE": -0.89, "PBEsol": -0.82}, "initial-state_part_in_r²SCAN_eV": 0.11, "final-state_part_in_r²SCAN_eV": -0.95}], "in_r²SCAN": {"bader_charge_without_and_with_the_hole_e": [0.01, -1.09], "range_of_the_like_atoms'_initial-state_shifts_from_this_one_eV": [-0.1, 0.23]}}, {"line": "C 1s", "atom": "C6", "which_is": "C bonded to 2 H, N and C", "atoms_like_it_with_itself": 6, "bond_lengths_ang": {"H": [1.09, 1.1], "N": [1.46], "C": [1.52]}, "binding_energy_eV": {"r²SCAN": 290.69, "HSE06": 290.73, "RPBE": 290.6, "PBEsol": 290.7}, "shifts": [{"from": "free CH4's C bonded to 4 H", "eV": {"r²SCAN": -0.15, "HSE06": -0.11, "RPBE": -0.24, "PBEsol": -0.14}, "initial-state_part_in_r²SCAN_eV": 1.08, "final-state_part_in_r²SCAN_eV": -1.23}], "in_r²SCAN": {"bader_charge_without_and_with_the_hole_e": [0.4, -0.72], "range_of_the_like_atoms'_initial-state_shifts_from_this_one_eV": [-0.06, 0.34]}}, {"line": "N 1s", "atom": "N7", "which_is": "N bonded to 2 C and Ta", "atoms_like_it_with_itself": 3, "bond_lengths_ang": {"C": [1.46, 1.46], "Ta": [2.0]}, "binding_energy_eV": {"r²SCAN": 402.8, "HSE06": 402.84, "RPBE": 402.73, "PBEsol": 402.98}, "shifts": [{"from": "free NH3's N bonded to 3 H", "eV": {"r²SCAN": -2.72, "HSE06": -2.68, "RPBE": -2.79, "PBEsol": -2.54}, "initial-state_part_in_r²SCAN_eV": -0.19, "final-state_part_in_r²SCAN_eV": -2.53}], "in_r²SCAN": {"bader_charge_without_and_with_the_hole_e": [-1.27, -1.19], "range_of_the_like_atoms'_initial-state_shifts_from_this_one_eV": [-0.04, 0.08]}}], "agreement_of_the_functionals": {"shifts_whose_sign_they_agree_on": 6, "shifts_whose_sign_they_disagree_on": 0, "other_shifts_within_0.1_eV_of_zero_in_one_or_more": 1, "their_mean_span": "0.19 eV, or 10% of the shifts' mean size"}, "structure": {"about": "In Å. The atoms with lines are numbered.", "atoms": ["Ta1 0.00 0.00 0.00", "C2 0.47 0.44 3.93", "C3 0.95 1.31 2.77", "N4 0.55 0.71 1.53", "C5 -2.34 -2.09 2.50", "C6 -2.51 -0.89 1.58", "N7 1.44 -1.25 -0.61", "C 0.33 2.71 2.88", "C 2.48 1.43 2.82", "H -0.62 0.34 3.91", "H 0.76 0.87 4.89", "H 0.90 -0.56 3.85", "H 0.61 3.19 3.82", "H -0.76 2.64 2.84", "H 0.66 3.34 2.06", "H 2.85 2.06 2.01", "H 2.94 0.44 2.72", "H 2.80 1.87 3.77", "N -1.71 -0.97 0.36", "C -2.09 -2.02 -0.57", "C -3.50 -1.89 -1.13", "H -1.29 -2.21 2.77", "H -2.68 -3.02 2.04", "H -2.91 -1.95 3.42", "H -2.22 0.01 2.11", "H -3.57 -0.77 1.32", "H -1.96 -3.01 -0.11", "H -1.38 -2.01 -1.41", "H -4.25 -2.04 -0.35", "H -3.67 -2.65 -1.90", "H -3.66 -0.91 -1.57", "C -2.67 1.91 -2.04", "C -1.37 1.18 -2.33", "N -0.31 1.44 -1.36", "C 0.19 2.81 -1.41", "C 1.66 2.89 -1.03", "H -3.43 1.67 -2.79", "H -2.52 2.99 -2.05", "H -3.04 1.63 -1.05", "H -1.01 1.44 -3.34", "H -1.57 0.10 -2.36", "H 0.07 3.19 -2.44", "H -0.39 3.47 -0.76", "H 2.27 2.29 -1.71", "H 2.01 3.92 -1.06", "H 1.81 2.51 -0.02", "C 3.84 -0.71 -0.22", "C 2.65 -1.61 0.11", "C 1.42 -1.65 -2.01", "C 1.29 -3.15 -2.23", "H 4.72 -1.02 0.36", "H 3.60 0.32 0.04", "H 4.10 -0.76 -1.27", "H 2.43 -1.54 1.18", "H 2.91 -2.66 -0.09", "H 0.57 -1.15 -2.51", "H 2.31 -1.27 -2.54", "H 1.21 -3.38 -3.30", "H 2.16 -3.69 -1.85", "H 0.41 -3.55 -1.73"]}, "run_times": ["the ground state of a molecule in VASP, in PBEsol and then RPBE and then r²SCAN and then HSE06 (60 atoms): 699 s on 16 vCPUs (AMD EPYC).", "a core hole of a molecule in VASP, in PBEsol and then RPBE and then r²SCAN and then HSE06, 7 runs (60 atoms): 571 to 744 s each on 16 vCPUs (AMD EPYC, Intel Xeon)."]}